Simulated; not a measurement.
{"formula": "CaLaPd5As2", "space_group": "P4/mmm", "property": "optical response and colour of a metal", "method": {"name": "r²SCAN", "program": "dft", "known_error": "In our tests on 21 metals, its reflectance near 633 nm missed the measured one by 4 percentage points in the median, but by 19 to 28 in copper, TiN and AuAl₂, and in an earlier test by 38 in VN."}, "notes": ["The spectrum is that of independent particles, without local fields or spin–orbit coupling. The free electrons' damping isn't calculated, but taken as 0.1 eV. The transitions between bands are smeared by 0.1 eV, and their lifetimes, which would smooth peaks and dips, are left out.", "A reflectance is a flat surface's at normal incidence, and the colour is that of its mirror reflection in daylight. They and ε are means over polarisations. The film is free-standing and has that mean ε, and the sunlight is AM1.5G. The sphere is far smaller than the wavelength, and a value for a range is a mean over photon energy.", "r²SCAN misplaces the f levels of La, so the transitions from or to them are unreliable.", "The lowest plasmon is taken as the first energy at which ε₁ rises through zero with an ε₂ under 2, or under 5 if that zero is sharp. The strongest peak of energy loss can lie far higher. Over 8 eV ε₁ often grazes zero, so the plasmon can be many eV wide, and another zero could have counted. Its energy hasn't been tested against measurement."], "structure": {"cell": {"a": 4.345, "c": 8.812}, "sites": [["Ca", "1a", 0, 0, 0], ["La", "1b", 0, 0, 0.5], ["Pd", "1c", 0.5, 0.5, 0], ["Pd", "4i", 0, 0.5, 0.2212], ["As", "2h", 0.5, 0.5, 0.3551]], "relaxed_in": "r²SCAN", "starting_structure": "a calculated one from the Alexandria database"}, "values": {"unscreened_plasma_energy_of_free_electrons_eV": 3.5, "least_unscreened_plasma_energy_over_polarisations_eV": 2.83, "polarisation_of_plasmon_and_onset": "across c", "lowest_plasmon_eV": 11.51, "interband_onset_eV": null, "reflectance_percent": {"450 nm": 48, "550 nm": 53, "633 nm": 54, "650 nm": 55}, "permittivity_at_633_nm": {"ε1": -2.2, "ε2": 16}, "interband_ε2": {"0.5 eV": 57, "0.75 eV": 37, "1 eV": 33, "1.25 eV": 34, "1.5 eV": 22, "2 eV": 16, "3 eV": 8.9, "5 eV": 6.6}, "plasmonic_quality_−ε1/ε2_at_633_nm": 0.14, "colour_CIELAB": {"L*": 78, "a*": -2, "b*": 5, "C*": 5}, "sunlight_absorbed_by_an_opaque_piece_percent": 43, "daylight_through_a_10_nm_film_percent": 29, "width_of_hyperbolic_range_eV": 0.0, "absorption_of_a_small_sphere_in_water_um2_per_um3": {"400 to 700 nm": 21, "700 to 1350 nm": 5.5}, "mean_interband_ε2_from_800_to_2500_nm": 35}, "ground_state": {"method": "r²SCAN", "program": "dft", "energy_above_hull_meV_per_atom": 64, "magnetic_order": "none"}, "notes_on_the_results": {"notes": ["The free electrons' plasma energy is 3.50 eV (3.8 across c and 2.8 along c). The plasmon is given for light polarised across c, where the crystal conducts best. That polarisation's ε₁ first rises through zero at 0.90 eV, but with an ε₂ of 23 that is too damped to count as a plasmon. The lowest zero that is sharp, or has little loss, is the plasmon at 11.51 eV.", "For light polarised across c, the ε₂ of the transitions between bands is already over 1 at 0.3 eV, the lowest energy that is looked at, so no onset is given. A clear window, in which it stays under 1 just above the plasmon, is looked for only where the plasmon lies under 5 eV.", "At 633 nm, by axis, ε is 0.51 + 17i across c and −7.8 + 15i along c. Depending on the polarisation, it reflects 50% across c and 61% along c, a contrast of 11 points.", "The absorption of a small sphere of it in water has no strong, clear peak between 0.5 and 5 eV, but rises to 58 μm² per μm³ by 5 eV. The sphere's plasmon needs ε₁ near −3.5 and a small ε₂.", "From 6.17 eV to 7.12 eV, ε₁ is negative for one polarisation and positive for another, and that is the widest of several such stretches. But to count as hyperbolic it has to be larger in size than ε₂ in both, and no such range is 0.05 eV wide. Within that stretch it comes nearest at 6.60 eV, where ε is 1.0 + 5.9i across c and −1.4 + 6.3i along c."]}, "run_times": {"this_property": ["r²SCAN single point with independent-particle optics (9 atoms, 384 k-points, 192-point k-mesh for the optics, 162 bands, k·p interpolation between the k-points): 96 s on 4 vCPUs (AMD EPYC)."]}}